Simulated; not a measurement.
{"formula": "AgAuGa2O4", "space_group": "P-6m2", "property": "second-order optical susceptibility", "method": {"name": "r²SCAN perturbation theory to third order, for the electrons at low frequency with the ions held", "program": "The DFT code, with our own scripts for the figures over directions", "known_error": "The error of these figures isn't known, since our tests against measurement counted no such run."}, "notes": ["The response has local fields but no excitons, and keeps r²SCAN's own gap, which is about 0.1 eV on its k-mesh, though a mesh can miss the band edges.", "A direction in square brackets is a lattice vector's.", "The remaining notes are on the crystal's structure and ground state.", "r²SCAN puts Cu's and Ag's filled d levels too high, so such a compound's gap is typically 0.8 to 1.5 eV too narrow, and can close."], "caution": "Some of these results are doubtful; see the notes after them.", "values": {"powder_d_pm_per_V": null, "largest_d_with_pump_and_harmonic_polarised_alike_pm_per_V": null}, "structure": {"cell": {"a": 2.993, "c": 12.372}, "sites": [["Ag", "1a", 0, 0, 0], ["Au", "1d", "1/3", "2/3", 0.5], ["Ga", "2i", "2/3", "1/3", 0.2507], ["O", "2g", 0, 0, 0.1699], ["O", "2h", "1/3", "2/3", 0.3308]], "relaxed_in": "r²SCAN", "starting_structure": "a calculated one from the Open Quantum Materials Database"}, "ground_state": {"method": "r²SCAN", "program": "dft", "energy_above_hull_meV_per_atom": 4, "magnetic_order": "none"}, "notes_on_the_results": {"notes": ["This run failed a check, so its figures are only in these notes, as calculated, and aren't given as values. In r²SCAN the gap is only 0.08 eV, under our limit of 0.3 eV, below which a response of third order may be far off.", "d = χ⁽²⁾/2 in pm/V, with x along a and z along c: d₂₂ = +3.02, and symmetry gives the rest.", "Kurtz and Perry's root mean square over orientations, as for a powder, is 2.08 pm/V. With the pump and its harmonic polarised alike, d reaches 3.02 pm/V, along [1 −1 0].", "The electrons' refractive index at low frequency is 2.644 for light polarised across c and 2.338 along it. Miller's ratio, the powder's d over the cube of the mean susceptibility of 5.48, is 0.013 pm/V. The run bounds its own numerical error at 0.03 pm/V in an entry of d.", "Spin–orbit coupling, which this response leaves out, closes the crystal's calculated gap, and if it closes the real one these values don't hold."]}, "run_times": {"this_property": ["r²SCAN DFPT Raman tensors and χ⁽²⁾ with their ground state (8 atoms, 128 k-points, 363-point k-mesh for the density and further k-points of its own for the field's response): 69 s on 16 vCPUs (AMD EPYC)."]}}